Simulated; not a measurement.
{"formula": "AgIn0.1Al0.9O2", "space_group": "R-3m", "property": "random alloy", "of": {"alloy": "AgIn1-xAlxO2", "x": 0.9}, "method": {"name": "r²SCAN on a special quasirandom cell of 120 atoms, at 0 K and without the entropy of mixing; the gap is HSE06's without spin–orbit coupling, self-consistent on one k-point, plus what a dense mesh adds in the end members, and with degenerate band edges averaged", "program": "The DFT code, and icet 4.0 for the arrangement", "known_error": "In our tests on 80 compounds of Cu or Ag, HSE06 missed the measured gap by 0.35 eV on average, and was usually too narrow."}, "notes": ["In our tests two codes' mixing energies differed by up to 1.3 meV per atom, which here would be 0.06 eV in the interaction parameter.", "The cell holds only 3 In atoms, so it is a rough stand-in for a random alloy, above all for the bowing.", "The distances are means over each shared site's 6 nearest atoms.", "The formation energy is relative to fcc Ag, fcc Al, tetragonal In and O₂ molecules.", "Coordinates of k are in the reciprocal axes of the conventional cell."], "structure": {"cell": {"a": 2.92, "c": 18.443}, "sites": [["Ag", "3a", 0, 0, 0], [{"In": 0.1, "Al": 0.9}, "3b", 0, 0, 0.5], ["O", "6c", 0, 0, 0.1142]], "relaxed_in": "r²SCAN", "starting_structure": "one between the relaxed AgInO2 and AgAlO2, both begun in the structure of AgInO2, which is a measured one from the Crystallography Open Database"}, "values": {"band_gap_eV": 2.67, "band_gap_with_spin_orbit_eV": 2.66, "gap_type": "indirect", "valence_top_at": "zone-boundary point k = (0, 0.5, 1)", "conduction_bottom_at": "Γ", "least_direct_gap_at_the_points_calculated_eV": 4.18, "bowing_at_this_x_eV": 0.23, "end_members_gaps_in_this_structure_eV": {"AgInO2": 1.62, "AgAlO2": 2.81}, "mixing_energy_meV_per_atom": 17.6, "interaction_parameter_eV_per_shared_site": 0.783, "formation_energy_eV_per_atom": -2.07, "density_g_per_cm3": 6.43, "volume_Å3_per_atom": 11.35, "volume_above_vegards_law_percent": -0.1, "mean_nearest_neighbour_distances_Å": {"In–O": 2.13, "Al–O": 1.92}}, "ground_state": {"method": "r²SCAN", "program": "dft", "energy_above_hull_meV_per_atom": 18}, "notes_on_the_results": {"notes": ["The structure is the supercell's average, in AgInO2's symmetry, and the atoms lie up to 0.26 Å from its sites. A learned potential took the relaxation's first steps, and DFT finished it."]}, "run_times": {"this_property": ["r²SCAN single point, 6 runs: from 3 s (4 atoms, 196 k-points, spin-polarised) to 10 s (8 atoms, 128 k-points, spin-polarised, light settings) on 4 vCPUs (AMD EPYC), summing to 33 s.", "r²SCAN relaxation (4 atoms, 432 k-points, 5 steps): 5 s on 4 vCPUs (AMD EPYC).", "r²SCAN single point with band energies, 2 runs (4 atoms, 400 k-points): 5 s (bands at 33 k-points) and 9 s (bands at 214 k-points) on 4 vCPUs (AMD EPYC).", "The learned potential PET-MAD, first guess at the structure, which DFT may not use (4 atoms): 11 s on 4 vCPUs (AMD EPYC).", "r²SCAN single point, 4 runs (4 atoms): from 6 s (1,024 k-points) to 10 s (240 k-points) on 4 vCPUs (Intel Xeon), summing to 32 s.", "r²SCAN relaxation, 3 runs (4 atoms): from 7 s (196 k-points, 2 steps) to 10 s (196 k-points, 6 steps) on 4 vCPUs (Intel Xeon), summing to 26 s.", "r²SCAN relaxation (120 atoms, 2×2×2 k-mesh, 4 steps): 2.0 min on 16 vCPUs (Intel Xeon).", "r²SCAN single point with band energies, 4 runs (4 atoms): from 5 s (256 k-points, bands at 155 k-points) to 7 s (30 k-points, bands at 5 k-points) on 4 vCPUs (Intel Xeon), summing to 24 s.", "r²SCAN single point with band energies (120 atoms, 1 k-point, bands at 19 k-points): 1.9 min on 16 vCPUs (Intel Xeon).", "The learned potential PET-MAD, relaxations of the shaken end members, with the choice of their supercell (120 atoms): 67 s on 4 vCPUs (AMD EPYC).", "HSE06 single point with band energies, 4 runs (4 atoms, bands at 5 k-points): from 5 s to 16 s (both of those: 256 k-points) on 16 vCPUs, summing to 49 s.", "icet and the learned potential PET-MAD, search for a special quasirandom structure, and its relaxation to start DFT from (120 atoms): 66 s on 4 vCPUs (AMD EPYC).", "r²SCAN+SOC single point with band energies, 2 runs (4 atoms, 30 k-points, bands at 5 k-points): 8 to 12 s each on 4 vCPUs (Intel Xeon).", "HSE06 single point with unfolded bands (120 atoms, 1 k-point, bands at 5 k-points): 37 min on 16 vCPUs (Intel Xeon).", "Together these used 11 vCPU-hours.", "Its runs, timed or not, include those on its pure end members."]}}